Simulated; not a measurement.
{"formula": "Ru2PdAl3", "space_group": "P4/mmm", "property": "Mössbauer parameters", "of": {"nucleus": "99Ru"}, "method": {"name": "r²SCAN", "program": "dft", "known_error": "In our tests its isomer shifts missed 11 measured ones by 0.06 mm/s on average, of a range of 1.9."}, "notes": ["The parameters are for atoms at rest. Velocities are for the γ ray of 89.4 keV. The coupling is eQVzz, for the excited level's tabulated quadrupole moment Q of +231 mb (Stone, IAEA, INDC(NDS)-0833, 2021).", "The isomer shift is against Ru metal, from the density at the nucleus by a straight line that is fitted to the measured shifts of 11 sites. Four of those are complex ions, which we calculated in salts of our own choice. We haven't compared this nucleus's calculated couplings with measured ones."], "structure": {"cell": {"a": 3.017, "c": 8.922}, "sites": [["Ru", "2g", 0, 0, 0.3323], ["Pd", "1a", 0, 0, 0], ["Al", "1d", 0.5, 0.5, 0.5], ["Al", "2h", 0.5, 0.5, 0.1813]], "relaxed_in": "r²SCAN", "starting_structure": "a calculated one from the Open Quantum Materials Database"}, "values": {"sites": {"Ru": {"isomer_shift_mm_per_s": -0.43, "quadrupole_coupling_mm_per_s": 0.18, "Vzz_1e21_V_per_m2": 2.33, "asymmetry": 0, "Vzz_axis": "along c"}}}, "ground_state": {"method": "r²SCAN", "program": "dft", "energy_above_hull_meV_per_atom": 37, "magnetic_order": "none"}, "notes_on_the_results": {"notes": ["By Löwdin's projections, Ru's d orbitals hold 7.68 electrons, and dxy + dx²−y² − (dxz + dyz)/2 − dz² is −0.03, with z along the axis of Vzz. These counts move charge from anions to cations, so they compare only between sites with like neighbours, and to about 0.03 electron. A positive imbalance makes Vzz more positive, but uneven p orbitals, which aren't counted, often outweigh it.", "The remaining notes are on the crystal's structure and ground state.", "The crystal lies 37 meV per atom above another structure of this formula, one built by analogy with a form of LiRu₂Al₃, in space group Cmmm."]}, "run_times": {"this_property": ["r²SCAN single point with electric field gradients (6 atoms, 4,704 k-points): 9 s on 16 vCPUs (AMD EPYC).", "r²SCAN single point with electric field gradients (6 atoms, 2,250 k-points): 13 s on 4 vCPUs (AMD EPYC).", "r²SCAN single point (6 atoms, 1,024 k-points): 16 s on 4 vCPUs (AMD EPYC).", "Together these used 4.3 vCPU-minutes."]}}